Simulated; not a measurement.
{"formula": "CaLa8Y2", "space_group": "C2/m", "property": "magnetic moments under pressure", "method": {"name": "r²SCAN, from cells of slightly less and more volume with the shape and atoms relaxed, at 0 K", "program": "dft", "known_error": "In our tests of r²SCAN on three strongly magnetic metals, the net moment's fall with pressure was within 12% of the measured one in two of them, but three times too small in YFe₂, and in 29 crystals whose d ln m/d ln V was 1 or more, another meta-GGA found no magnetic order in half, and typically differed by a factor of two in the rest."}, "notes": ["The remaining notes are on the crystal's structure and ground state.", "r²SCAN can give a metal moments that are too large, or that the real one lacks, and can choose the wrong order."], "caution": "Some of these results are doubtful; see the notes after them.", "values": {"log_moment_slope_with_log_volume": 3.11, "hydrostatic_bulk_modulus_GPa": 23.7}, "structure": {"cell": {"a": 19.078, "b": 5.356, "c": 8.406, "beta": 105.09}, "sites": [["Ca", "2a", 0, 0, 0], ["La", "4i", 0.0918, 0, 0.4575], ["La", "4i", 0.1858, 0, 0.9016], ["La", "4i", 0.3608, 0, 0.8069], ["La", "4i", 0.4532, 0, 0.2843], ["Y", "4i", 0.2725, 0, 0.3669]], "relaxed_in": "r²SCAN", "starting_structure": "a calculated one from the Alexandria database"}, "ground_state": {"method": "r²SCAN", "program": "dft", "energy_above_hull_meV_per_atom": 37, "magnetic_order": "antiferromagnetic"}, "notes_on_the_results": {"notes": ["With 2% less and more volume (steps of 0.02 in ln V), and the shape and atoms relaxed, in the same magnetic order, the pressure changes by +0.48 and −0.47 GPa, which is a bulk modulus of 23.7 GPa. Each 1% of volume changes a by 0.28%, b by 0.31% and c by 0.45%, and the angles too.", "The integral of the spin density's size, which is 0.61 μB per atom, changes by −6.61% when squeezed and by +5.81% when stretched, so d ln m/d ln V is 3.11.", "A small strain leads to a lower energy, so the structure may be unstable, and these results are for it with its symmetry kept.", "The remaining notes are on the crystal's structure and ground state.", "Against the structure on which the magnetic orders were first compared, the lowest one's relaxation strains the crystal by up to 1.2% and shifts atoms by up to 0.11 Å."]}, "run_times": {"this_property": ["r²SCAN relaxation in a fixed cell, 9 runs (22 atoms, 120 k-points, spin-polarised): from 3.7 min (3 steps) to 13 min (4 steps) on 16 vCPUs, summing to 60 min."]}}